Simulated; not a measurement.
{"material": "amorphous Al₂Si₂O₇ on InGaAs₂", "family": "amorphous insulators on silicon, germanium and other cubic channels", "design": {"channel": "InGaAs2", "host": "Si", "guest": "Al", "share": 0.5, "nitrogen": 0}, "what": "one periodic stack of amorphous Al₂Si₂O₇ and InGaAs₂(001), with two interfaces", "formula": "Al30Ga24In24As40O117Si30", "method": "A stack is periodic, with two abrupt interfaces on InGaAs₂(001), and has no native oxide, interlayer, hydrogen or fixed charge. Both of the channel's faces end in Ga and In. The insulator has just enough extra anions to take the electrons of the faces' cut bonds. The channel is an unstrained, ordered cell of eight atoms, and not a random alloy. The insulator was melted and quenched between the faces by the learned potential PET-MAD, with every mass set to 25 u, under restraints that keep the channel whole, its back bonds free of anions, the anions apart and the film unpolarised. Then r²SCAN relaxed it for up to about eight steps at one k-point, with the channel's inner planes held, and lined up the two sides by the potentials at their atoms. The insulator's edges are medians over 6 cells of the glass alone, which PET-MAD quenched and r²SCAN relaxed. They are from PBE0 with 1/ε∞ of exact exchange, in one snapshot of PET-MAD's zero-point and 300 K vibrations. The channel's edges are HSE06's at r²SCAN's lattice, with the valence edge raised as spin–orbit coupling raises r²SCAN's. The code is our DFT code, but for the channel's lattice and spin–orbit shift and the glass's ε∞, which are VASP's.", "check_against_measurements": {"summary": "This method failed its check, against internal photoemission from one group on 12 channels and photoemission from seven groups on silicon. Between channels, a change in the insulator's conduction edge over the channel's valence edge was 0.68 eV off (root mean square), where 0.5 was allowed and predicting no change gives 0.70. A change of insulator was 0.69 eV off for electrons, against 0.64, and 0.87 for holes, against 0.92. Without silica, both were about twice as far off as predicting no change. Against internal photoemission, the conduction edges of insulators other than silica lay 0.5 eV too low on silicon, on average, and 0.5 eV too high on germanium. Barriers for holes were 0.7 eV too high on average, and Al₂O₃'s and HfO₂'s on silicon 0.9 to 2.3 eV too high. Nine of the alloy channels weren't compared, SiGe among them. The channel's gap, which the barrier for electrons subtracts, is unchecked, as are the density, the permittivity and the bonds.", "properties": {}}, "caveats": ["The potential feels no long-range field, and it sets where the ions near the interface end up, and so the interface's dipole. Melting eight pairs again in r²SCAN moved their mean barriers by up to 0.7 eV, and the standard errors leave that out.", "A stack has a gap if r²SCAN gives it over 0.3 eV at its one k-point. The others are averaged in, and the mean is unsound if they are the majority.", "By our own rule, a cell is partly crystallised if its cations' strongest Bragg peak is over half a perfect crystal's. Glassy ones have 0.15 to 0.4 of it, and some lie between.", "The hybrid's gaps of these glasses can miss those of real films by about 2 eV either way. Silica's is 9.9 eV against a measured 8.9 (Afanas'ev and Stesmans, 2000)."], "against_photoemission": "This very pair wasn't compared. In the check's Al₂O₃ on InGaAs₂, the insulator's conduction edge over the channel's valence edge is 0.27 eV below one group's measured value, and the barrier for holes is 1.33 eV above what follows from that group's gap of the insulator. This design may miss by another amount.", "this_stack": {"electron_barrier_ev": 5.14, "hole_barrier_ev": 2.894, "r2scan_gap_at_one_k_point_ev": 1.333}, "mean_of_all_stacks": {"electron_barrier_ev": 4.324, "hole_barrier_ev": 3.711, "percent_with_a_gap": 100.0}, "partly_crystallised": false, "strongest_bragg_peak_of_the_cations": 0.191, "mean_atom_of_the_channel_faces": {"bonds_to_insulator_anions": 2.188, "bonds_to_insulator_cations": 0.438, "bonds_along_the_face": 0.0, "share_with_under_four_bonds": 0.062}, "largest_force_left_ev_angstrom": 0.06, "quench_ps": 13.8, "structure_from_learned_potential": {"lattice_angstrom": [[11.782, 0.0, 0.0], [0.0, 11.782, 0.0], [0.0, 0.0, 33.909]], "sites_fractional": [["Ga", 0.0069, 0.0342, 0.4199], ["In", 0.2487, 0.2423, 0.4175], ["Ga", 0.0257, 0.5072, 0.4327], ["In", 0.2369, 0.7635, 0.4458], ["Ga", 0.4706, 0.9597, 0.4373], ["In", 0.7104, 0.2653, 0.4438], ["Ga", 0.4984, 0.5203, 0.4269], ["In", 0.7515, 0.7343, 0.434], ["As", 0.1208, 0.3859, 0.3846], ["As", 0.4045, 0.1162, 0.3909], ["As", 0.109, 0.8716, 0.3925], ["As", 0.3742, 0.6499, 0.3932], ["As", 0.6151, 0.3841, 0.3883], ["As", 0.869, 0.154, 0.3892], ["As", 0.6162, 0.8706, 0.3945], ["As", 0.8934, 0.6203, 0.3906], ["Ga", 0.998, 0.2509, 0.3452], ["In", 0.2508, 0.9978, 0.3488], ["Ga", 0.9995, 0.7493, 0.347], ["In", 0.2612, 0.5135, 0.3462], ["Ga", 0.5063, 0.2519, 0.3465], ["In", 0.7519, 0.0052, 0.3491], ["Ga", 0.5013, 0.754, 0.3477], ["In", 0.7561, 0.5016, 0.3465], ["As", 0.1151, 0.125, 0.304], ["As", 0.385, 0.375, 0.304], ["As", 0.1151, 0.625, 0.304], ["As", 0.385, 0.875, 0.304], ["As", 0.6151, 0.125, 0.304], ["As", 0.885, 0.375, 0.304], ["As", 0.6151, 0.625, 0.304], ["As", 0.885, 0.875, 0.304], ["Ga", 0.0, 0.0, 0.2606], ["In", 0.25, 0.25, 0.2606], ["Ga", 0.0, 0.5, 0.2606], ["In", 0.25, 0.75, 0.2606], ["Ga", 0.5, 0.0, 0.2606], ["In", 0.75, 0.25, 0.2606], ["Ga", 0.5, 0.5, 0.2606], ["In", 0.75, 0.75, 0.2606], ["As", 0.1151, 0.375, 0.2172], ["As", 0.385, 0.125, 0.2172], ["As", 0.1151, 0.875, 0.2172], ["As", 0.385, 0.625, 0.2172], ["As", 0.6151, 0.375, 0.2172], ["As", 0.885, 0.125, 0.2172], ["As", 0.6151, 0.875, 0.2172], ["As", 0.885, 0.625, 0.2172], ["Ga", 0.0, 0.25, 0.1737], ["In", 0.25, 0.0, 0.1737], ["Ga", 0.0, 0.75, 0.1737], ["In", 0.25, 0.5, 0.1737], ["Ga", 0.5, 0.25, 0.1737], ["In", 0.75, 0.0, 0.1737], ["Ga", 0.5, 0.75, 0.1737], ["In", 0.75, 0.5, 0.1737], ["As", 0.1151, 0.125, 0.1303], ["As", 0.385, 0.375, 0.1303], ["As", 0.1151, 0.625, 0.1303], ["As", 0.385, 0.875, 0.1303], ["As", 0.6151, 0.125, 0.1303], ["As", 0.885, 0.375, 0.1303], ["As", 0.6151, 0.625, 0.1303], ["As", 0.885, 0.875, 0.1303], ["Ga", 0.9999, 0.0044, 0.0846], ["In", 0.2493, 0.2488, 0.0887], ["Ga", 0.0051, 0.5008, 0.0891], ["In", 0.2482, 0.7523, 0.0849], ["Ga", 0.4987, 0.9988, 0.0889], ["In", 0.754, 0.2433, 0.0858], ["Ga", 0.4999, 0.5023, 0.0887], ["In", 0.7491, 0.7539, 0.0877], ["As", 0.1321, 0.3888, 0.0466], ["As", 0.3651, 0.1063, 0.0469], ["As", 0.1235, 0.8874, 0.0391], ["As", 0.3884, 0.6223, 0.0412], ["As", 0.6002, 0.3689, 0.0469], ["As", 0.892, 0.1284, 0.0373], ["As", 0.6298, 0.9001, 0.046], ["As", 0.8893, 0.6231, 0.0477], ["Ga", 0.0237, 0.268, 0.0025], ["In", 0.2839, 0.9756, 0.9866], ["Ga", 0.9819, 0.7687, 0.0068], ["In", 0.2783, 0.475, 0.9956], ["Ga", 0.4644, 0.2444, 0.0086], ["In", 0.7216, 0.057, 0.9902], ["Ga", 0.5456, 0.7373, 0.0162], ["In", 0.7733, 0.4632, 0.014], ["O", 0.4306, 0.1395, 0.6809], ["O", 0.633, 0.698, 0.6029], ["O", 0.6441, 0.6309, 0.7526], ["O", 0.2244, 0.4432, 0.7317], ["Si", 0.6885, 0.3229, 0.8346], ["O", 0.8711, 0.7832, 0.4757], ["O", 0.7724, 0.5027, 0.9526], ["Al", 0.5737, 0.6688, 0.6487], ["O", 0.0259, 0.6149, 0.7377], ["O", 0.1048, 0.0086, 0.7011], ["Al", 0.8427, 0.2061, 0.9013], ["Al", 0.0823, 0.4679, 0.7268], ["O", 0.5627, 0.3507, 0.9292], ["O", 0.2137, 0.0621, 0.5119], ["Si", 0.8762, 0.6895, 0.5104], ["Si", 0.1305, 0.6035, 0.5095], ["O", 0.775, 0.3652, 0.8024], ["O", 0.8306, 0.9016, 0.9038], ["Si", 0.117, 0.8186, 0.9269], ["O", 0.7545, 0.7169, 0.9299], ["O", 0.7589, 0.2143, 0.857], ["Al", 0.8407, 0.9337, 0.7681], ["Al", 0.2318, 0.3658, 0.8541], ["O", 0.0017, 0.9697, 0.6312], ["O", 0.6773, 0.038, 0.6073], ["O", 0.5525, 0.2244, 0.4751], ["Si", 0.9464, 0.3228, 0.5038], ["Si", 0.3149, 0.5959, 0.6159], ["O", 0.9955, 0.5418, 0.9318], ["O", 0.4487, 0.476, 0.8744], ["O", 0.6067, 0.1738, 0.5501], ["Al", 0.858, 0.126, 0.8301], ["Al", 0.4955, 0.6274, 0.7634], ["Al", 0.106, 0.8699, 0.8178], ["Si", 0.1749, 0.8588, 0.6952], ["Al", 0.5013, 0.354, 0.4927], ["Al", 0.2921, 0.4073, 0.5555], ["O", 0.0099, 0.3855, 0.7647], ["O", 0.5692, 0.276, 0.8214], ["O", 0.2068, 0.8962, 0.6492], ["O", 0.0509, 0.2359, 0.5114], ["Si", 0.8824, 0.2334, 0.6198], ["O", 0.7488, 0.1684, 0.9384], ["O", 0.9953, 0.6489, 0.6487], ["O", 0.6331, 0.0449, 0.6896], ["Si", 0.3572, 0.4127, 0.7302], ["Si", 0.2446, 0.7955, 0.5569], ["O", 0.3617, 0.6945, 0.8731], ["O", 0.0878, 0.7304, 0.8019], ["O", 0.1306, 0.6014, 0.4602], ["Si", 0.7185, 0.1045, 0.5696], ["Al", 0.4639, 0.2248, 0.7901], ["O", 0.422, 0.335, 0.5365], ["O", 0.0286, 0.825, 0.6985], ["O", 0.2032, 0.7253, 0.515], ["O", 0.4487, 0.6021, 0.8099], ["O", 0.371, 0.1377, 0.8177], ["O", 0.4492, 0.2554, 0.6168], ["O", 0.9179, 0.326, 0.9067], ["O", 0.0173, 0.4842, 0.5996], ["O", 0.9118, 0.3697, 0.9874], ["O", 0.3897, 0.1039, 0.5493], ["Al", 0.352, 0.9984, 0.8285], ["Si", 0.9462, 0.9536, 0.8876], ["Al", 0.6048, 0.2114, 0.9344], ["O", 0.8407, 0.2376, 0.489], ["Al", 0.8645, 0.4442, 0.7744], ["Al", 0.3136, 0.8286, 0.8812], ["O", 0.6407, 0.639, 0.9914], ["O", 0.5207, 0.1215, 0.9073], ["O", 0.4751, 0.9527, 0.7211], ["O", 0.3067, 0.1111, 0.9365], ["O", 0.1302, 0.1258, 0.4383], ["O", 0.8861, 0.7793, 0.7734], ["O", 0.9696, 0.4088, 0.468], ["Al", 0.9575, 0.9562, 0.6813], ["O", 0.4056, 0.9061, 0.7933], ["O", 0.9677, 0.0317, 0.4767], ["Si", 0.2532, 0.2421, 0.9423], ["O", 0.9241, 0.0148, 0.734], ["Al", 0.3522, 0.6629, 0.7], ["Si", 0.8905, 0.449, 0.5855], ["Al", 0.9637, 0.6891, 0.6956], ["O", 0.2196, 0.5485, 0.9457], ["O", 0.9217, 0.0895, 0.8801], ["O", 0.8054, 0.5799, 0.4907], ["O", 0.344, 0.3108, 0.9743], ["O", 0.2473, 0.8575, 0.9294], ["O", 0.809, 0.0081, 0.8087], ["O", 0.0007, 0.6372, 0.5223], ["Al", 0.8328, 0.0836, 0.4889], ["O", 0.1578, 0.301, 0.8178], ["O", 0.1336, 0.227, 0.9657], ["O", 0.3355, 0.9082, 0.4609], ["O", 0.2617, 0.9027, 0.731], ["O", 0.7429, 0.0371, 0.5278], ["O", 0.4363, 0.9536, 0.9583], ["Al", 0.7214, 0.5522, 0.7075], ["O", 0.2008, 0.5545, 0.6378], ["O", 0.4139, 0.5448, 0.7283], ["Si", 0.3844, 0.2534, 0.6593], ["O", 0.0854, 0.7292, 0.9648], ["O", 0.2457, 0.3058, 0.9008], ["Si", 0.127, 0.9492, 0.6149], ["O", 0.1396, 0.8682, 0.5755], ["Al", 0.4704, 0.2192, 0.5686], ["O", 0.9953, 0.8942, 0.8502], ["O", 0.9561, 0.2112, 0.8095], ["O", 0.3981, 0.3438, 0.7679], ["O", 0.5026, 0.0021, 0.4896], ["O", 0.8326, 0.1746, 0.5785], ["O", 0.628, 0.5488, 0.6701], ["O", 0.5906, 0.7867, 0.6777], ["O", 0.8032, 0.7347, 0.5478], ["O", 0.0161, 0.2363, 0.6189], ["Si", 0.6867, 0.611, 0.947], ["O", 0.7119, 0.0844, 0.458], ["Si", 0.7126, 0.6489, 0.5702], ["O", 0.3441, 0.8756, 0.5428], ["O", 0.1157, 0.7086, 0.897], ["O", 0.3585, 0.492, 0.59], ["O", 0.8056, 0.932, 0.6725], ["O", 0.409, 0.6406, 0.65], ["O", 0.0946, 0.1807, 0.7519], ["O", 0.8743, 0.8444, 0.98], ["Si", 0.4255, 0.0351, 0.9199], ["O", 0.0897, 0.9736, 0.7823], ["Si", 0.5138, 0.0828, 0.7125], ["Si", 0.3789, 0.575, 0.8497], ["Si", 0.7835, 0.845, 0.9438], ["Si", 0.1073, 0.6123, 0.9328], ["O", 0.7969, 0.547, 0.5828], ["Si", 0.0596, 0.2684, 0.7874], ["O", 0.5865, 0.5731, 0.9187], ["O", 0.2602, 0.5056, 0.8447], ["O", 0.6717, 0.4223, 0.868], ["O", 0.641, 0.4163, 0.4922], ["Al", 0.3607, 0.9862, 0.5106], ["O", 0.8164, 0.6791, 0.7067], ["O", 0.2337, 0.9, 0.8436], ["O", 0.2491, 0.246, 0.6544], ["O", 0.0438, 0.4507, 0.6783], ["O", 0.8094, 0.4565, 0.7281], ["O", 0.9078, 0.3903, 0.5425], ["O", 0.4008, 0.9574, 0.8802], ["Si", 0.5658, 0.4509, 0.8968], ["O", 0.178, 0.0756, 0.5985], ["Al", 0.6091, 0.1021, 0.4986], ["O", 0.6263, 0.6038, 0.5348], ["Al", 0.6688, 0.8933, 0.6964], ["Al", 0.1569, 0.2228, 0.6177], ["O", 0.716, 0.8736, 0.7455], ["O", 0.532, 0.1523, 0.7515], ["O", 0.5789, 0.17, 0.984], ["O", 0.2245, 0.2749, 0.5717], ["O", 0.6766, 0.9173, 0.9581], ["Al", 0.7396, 0.056, 0.6532], ["O", 0.8355, 0.3618, 0.6169], ["O", 0.9022, 0.574, 0.7981], ["O", 0.0392, 0.9292, 0.9238], ["Si", 0.9822, 0.6725, 0.7813], ["Si", 0.0642, 0.5339, 0.6415], ["Al", 0.0927, 0.1131, 0.4882], ["O", 0.6151, 0.6093, 0.4544], ["O", 0.1937, 0.4965, 0.5287], ["Si", 0.3882, 0.8802, 0.7478], ["Al", 0.9033, 0.4317, 0.9393], ["O", 0.4231, 0.7461, 0.7389], ["O", 0.4046, 0.3604, 0.6887], ["O", 0.4182, 0.4301, 0.4599], ["Si", 0.0617, 0.049, 0.7447], ["O", 0.832, 0.1665, 0.6567], ["Si", 0.6707, 0.5493, 0.4944], ["Al", 0.2464, 0.1318, 0.5565], ["O", 0.2217, 0.725, 0.6954], ["O", 0.2871, 0.7024, 0.5875], ["Al", 0.7551, 0.7302, 0.7506]]}, "structure_after_r2scan": {"lattice_angstrom": [[11.782, 0.0, 0.0], [0.0, 11.782, 0.0], [0.0, 0.0, 33.909]], "sites_fractional": [["Ga", 0.0143, 0.0399, 0.4197], ["In", 0.2665, 0.2621, 0.4249], ["Ga", 0.0199, 0.5016, 0.432], ["In", 0.2316, 0.7587, 0.447], ["Ga", 0.4651, 0.9574, 0.4372], ["In", 0.7083, 0.2525, 0.4425], ["Ga", 0.4896, 0.506, 0.4255], ["In", 0.7444, 0.7279, 0.4346], ["As", 0.1221, 0.38, 0.3861], ["As", 0.3993, 0.1175, 0.392], ["As", 0.1086, 0.8711, 0.3931], ["As", 0.37, 0.6454, 0.3939], ["As", 0.6145, 0.3773, 0.388], ["As", 0.8708, 0.1535, 0.3887], ["As", 0.612, 0.8671, 0.395], ["As", 0.8908, 0.6207, 0.3908], ["Ga", 0.0003, 0.2518, 0.3454], ["In", 0.25, 0.9987, 0.3498], ["Ga", 0.9986, 0.7495, 0.3473], ["In", 0.257, 0.5102, 0.3468], ["Ga", 0.5028, 0.248, 0.3466], ["In", 0.7501, 0.0026, 0.3502], ["Ga", 0.499, 0.7506, 0.3483], ["In", 0.7546, 0.5009, 0.3469], ["As", 0.1151, 0.125, 0.304], ["As", 0.385, 0.375, 0.304], ["As", 0.1151, 0.625, 0.304], ["As", 0.385, 0.875, 0.304], ["As", 0.6151, 0.125, 0.304], ["As", 0.885, 0.375, 0.304], ["As", 0.6151, 0.625, 0.304], ["As", 0.885, 0.875, 0.304], ["Ga", 0.0, 0.0, 0.2606], ["In", 0.25, 0.25, 0.2606], ["Ga", 0.0, 0.5, 0.2606], ["In", 0.25, 0.75, 0.2606], ["Ga", 0.5, 0.0, 0.2606], ["In", 0.75, 0.25, 0.2606], ["Ga", 0.5, 0.5, 0.2606], ["In", 0.75, 0.75, 0.2606], ["As", 0.1151, 0.375, 0.2172], ["As", 0.385, 0.125, 0.2172], ["As", 0.1151, 0.875, 0.2172], ["As", 0.385, 0.625, 0.2172], ["As", 0.6151, 0.375, 0.2172], ["As", 0.885, 0.125, 0.2172], ["As", 0.6151, 0.875, 0.2172], ["As", 0.885, 0.625, 0.2172], ["Ga", 0.0, 0.25, 0.1737], ["In", 0.25, 0.0, 0.1737], ["Ga", 0.0, 0.75, 0.1737], ["In", 0.25, 0.5, 0.1737], ["Ga", 0.5, 0.25, 0.1737], ["In", 0.75, 0.0, 0.1737], ["Ga", 0.5, 0.75, 0.1737], ["In", 0.75, 0.5, 0.1737], ["As", 0.1151, 0.125, 0.1303], ["As", 0.385, 0.375, 0.1303], ["As", 0.1151, 0.625, 0.1303], ["As", 0.385, 0.875, 0.1303], ["As", 0.6151, 0.125, 0.1303], ["As", 0.885, 0.375, 0.1303], ["As", 0.6151, 0.625, 0.1303], ["As", 0.885, 0.875, 0.1303], ["Ga", 0.998, 0.0054, 0.0841], ["In", 0.2477, 0.25, 0.0882], ["Ga", 0.0039, 0.5016, 0.0884], ["In", 0.2478, 0.7514, 0.0841], ["Ga", 0.497, 0.9998, 0.0881], ["In", 0.7524, 0.2438, 0.0852], ["Ga", 0.4988, 0.5033, 0.0876], ["In", 0.7484, 0.754, 0.0873], ["As", 0.1283, 0.388, 0.0457], ["As", 0.36, 0.1037, 0.0463], ["As", 0.1192, 0.8859, 0.0383], ["As", 0.3866, 0.6213, 0.0396], ["As", 0.5972, 0.3673, 0.0456], ["As", 0.8871, 0.1262, 0.0364], ["As", 0.6279, 0.8987, 0.0451], ["As", 0.8853, 0.6214, 0.0464], ["Ga", 0.0185, 0.2662, 0.0018], ["In", 0.2766, 0.9728, 0.9856], ["Ga", 0.9752, 0.7677, 0.0057], ["In", 0.2753, 0.471, 0.9941], ["Ga", 0.4599, 0.2411, 0.0074], ["In", 0.7159, 0.0499, 0.9891], ["Ga", 0.5432, 0.7385, 0.0132], ["In", 0.7692, 0.4619, 0.012], ["O", 0.4234, 0.1219, 0.6809], ["O", 0.6223, 0.6893, 0.602], ["O", 0.6379, 0.6165, 0.7523], ["O", 0.2159, 0.4289, 0.7298], ["Si", 0.6791, 0.3122, 0.8332], ["O", 0.8657, 0.7769, 0.4757], ["O", 0.7695, 0.5007, 0.9509], ["Al", 0.5673, 0.6603, 0.6484], ["O", 0.019, 0.6004, 0.7369], ["O", 0.102, 0.993, 0.701], ["Al", 0.8361, 0.1984, 0.8997], ["Al", 0.0739, 0.4538, 0.725], ["O", 0.5606, 0.3456, 0.9293], ["O", 0.2111, 0.0577, 0.5119], ["Si", 0.8679, 0.6807, 0.5097], ["Si", 0.1231, 0.5937, 0.509], ["O", 0.7633, 0.3527, 0.8001], ["O", 0.8271, 0.8983, 0.9025], ["Si", 0.1116, 0.8145, 0.926], ["O", 0.7504, 0.7133, 0.9276], ["O", 0.7509, 0.2046, 0.8556], ["Al", 0.836, 0.9176, 0.769], ["Al", 0.2214, 0.3571, 0.8531], ["O", 0.9947, 0.9572, 0.6316], ["O", 0.677, 0.0276, 0.6077], ["O", 0.552, 0.2121, 0.4748], ["Si", 0.9387, 0.3186, 0.5028], ["Si", 0.3086, 0.5857, 0.6153], ["O", 0.9927, 0.5344, 0.9285], ["O", 0.4419, 0.4644, 0.8744], ["O", 0.6026, 0.1642, 0.5507], ["Al", 0.8482, 0.1151, 0.8285], ["Al", 0.4895, 0.6128, 0.7632], ["Al", 0.104, 0.8535, 0.8176], ["Si", 0.1715, 0.8465, 0.6945], ["Al", 0.4922, 0.3384, 0.4913], ["Al", 0.2841, 0.3961, 0.5555], ["O", 0.0018, 0.3696, 0.7622], ["O", 0.5583, 0.2657, 0.8216], ["O", 0.2003, 0.8806, 0.6479], ["O", 0.0474, 0.2373, 0.5104], ["Si", 0.8781, 0.2255, 0.6196], ["O", 0.7438, 0.1605, 0.9373], ["O", 0.9882, 0.6384, 0.648], ["O", 0.6313, 0.0412, 0.6902], ["Si", 0.3486, 0.3985, 0.7305], ["Si", 0.2375, 0.7859, 0.5567], ["O", 0.3587, 0.6825, 0.8747], ["O", 0.0814, 0.7145, 0.8018], ["O", 0.1263, 0.5937, 0.4597], ["Si", 0.7153, 0.0958, 0.57], ["Al", 0.4523, 0.2127, 0.7908], ["O", 0.4133, 0.3225, 0.5352], ["O", 0.0242, 0.8108, 0.6985], ["O", 0.1949, 0.716, 0.515], ["O", 0.442, 0.592, 0.81], ["O", 0.3611, 0.1237, 0.8181], ["O", 0.4441, 0.244, 0.6174], ["O", 0.9101, 0.3185, 0.9055], ["O", 0.0083, 0.4776, 0.5977], ["O", 0.9087, 0.369, 0.986], ["O", 0.3863, 0.0927, 0.5504], ["Al", 0.3456, 0.9837, 0.8281], ["Si", 0.9428, 0.9484, 0.8856], ["Al", 0.5999, 0.2052, 0.9338], ["O", 0.8356, 0.2297, 0.4887], ["Al", 0.857, 0.4291, 0.7727], ["Al", 0.3105, 0.817, 0.8824], ["O", 0.6347, 0.6367, 0.9887], ["O", 0.5136, 0.1166, 0.9072], ["O", 0.4861, 0.9378, 0.7222], ["O", 0.2997, 0.1044, 0.9358], ["O", 0.1356, 0.1337, 0.4385], ["O", 0.8795, 0.7626, 0.7734], ["O", 0.9565, 0.4043, 0.4664], ["Al", 0.9522, 0.9407, 0.6821], ["O", 0.3995, 0.8937, 0.7922], ["O", 0.9699, 0.0312, 0.4759], ["Si", 0.2463, 0.2357, 0.9414], ["O", 0.9241, 0.9972, 0.736], ["Al", 0.3458, 0.649, 0.7001], ["Si", 0.881, 0.441, 0.5847], ["Al", 0.9573, 0.6764, 0.6951], ["O", 0.2151, 0.549, 0.9454], ["O", 0.9167, 0.0836, 0.8781], ["O", 0.7922, 0.576, 0.4881], ["O", 0.3378, 0.3052, 0.9729], ["O", 0.2427, 0.8497, 0.9304], ["O", 0.8016, 0.9933, 0.8091], ["O", 0.9916, 0.625, 0.5207], ["Al", 0.8321, 0.0751, 0.4887], ["O", 0.145, 0.2916, 0.8176], ["O", 0.1282, 0.2203, 0.9657], ["O", 0.3307, 0.9035, 0.4606], ["O", 0.2687, 0.8945, 0.7265], ["O", 0.7405, 0.0296, 0.5278], ["O", 0.4311, 0.9497, 0.9587], ["Al", 0.7147, 0.5398, 0.7063], ["O", 0.1932, 0.5436, 0.6361], ["O", 0.4054, 0.5307, 0.7287], ["Si", 0.3791, 0.2382, 0.6599], ["O", 0.0743, 0.7247, 0.963], ["O", 0.2358, 0.2985, 0.8999], ["Si", 0.1194, 0.9368, 0.6148], ["O", 0.1311, 0.8575, 0.5748], ["Al", 0.4658, 0.2093, 0.5691], ["O", 0.9917, 0.8866, 0.8485], ["O", 0.9453, 0.1972, 0.8062], ["O", 0.3855, 0.3316, 0.7691], ["O", 0.4989, 0.9935, 0.4898], ["O", 0.829, 0.167, 0.5781], ["O", 0.6194, 0.5395, 0.6696], ["O", 0.5873, 0.7787, 0.6767], ["O", 0.7949, 0.7243, 0.5472], ["O", 0.0117, 0.2298, 0.6179], ["Si", 0.6824, 0.6075, 0.9445], ["O", 0.7113, 0.0727, 0.4577], ["Si", 0.7026, 0.6401, 0.5695], ["O", 0.336, 0.866, 0.542], ["O", 0.1128, 0.7057, 0.8956], ["O", 0.3526, 0.4823, 0.589], ["O", 0.7998, 0.922, 0.6746], ["O", 0.4012, 0.6296, 0.6499], ["O", 0.0928, 0.165, 0.7519], ["O", 0.867, 0.8429, 0.9788], ["Si", 0.42, 0.0282, 0.9195], ["O", 0.1004, 0.9557, 0.7811], ["Si", 0.5105, 0.0729, 0.7128], ["Si", 0.3727, 0.5645, 0.85], ["Si", 0.7776, 0.8413, 0.9419], ["Si", 0.1018, 0.6084, 0.9311], ["O", 0.7851, 0.5369, 0.5821], ["Si", 0.0515, 0.2548, 0.7858], ["O", 0.5838, 0.567, 0.916], ["O", 0.2529, 0.4966, 0.8447], ["O", 0.6652, 0.4123, 0.8665], ["O", 0.6241, 0.412, 0.49], ["Al", 0.357, 0.9781, 0.5109], ["O", 0.8098, 0.6661, 0.706], ["O", 0.2304, 0.8836, 0.8442], ["O", 0.2441, 0.2314, 0.6548], ["O", 0.0367, 0.4384, 0.6763], ["O", 0.8029, 0.444, 0.7265], ["O", 0.896, 0.385, 0.5412], ["O", 0.3958, 0.9473, 0.8805], ["Si", 0.5611, 0.4429, 0.8958], ["O", 0.1713, 0.0636, 0.599], ["Al", 0.6086, 0.0904, 0.4989], ["O", 0.6162, 0.5974, 0.5338], ["Al", 0.6556, 0.8872, 0.6984], ["Al", 0.1513, 0.2112, 0.6182], ["O", 0.7104, 0.8604, 0.7463], ["O", 0.5213, 0.1426, 0.7519], ["O", 0.5746, 0.1653, 0.9837], ["O", 0.22, 0.2633, 0.5723], ["O", 0.669, 0.9113, 0.9562], ["Al", 0.7388, 0.0453, 0.6539], ["O", 0.8294, 0.3534, 0.6165], ["O", 0.8992, 0.5554, 0.7979], ["O", 0.0361, 0.9264, 0.9219], ["Si", 0.9762, 0.6558, 0.781], ["Si", 0.0565, 0.5237, 0.6401], ["Al", 0.0934, 0.1151, 0.4878], ["O", 0.5999, 0.6025, 0.4532], ["O", 0.1875, 0.4858, 0.5275], ["Si", 0.3894, 0.8674, 0.7465], ["Al", 0.8984, 0.4268, 0.9371], ["O", 0.421, 0.7324, 0.7381], ["O", 0.4001, 0.3436, 0.6899], ["O", 0.4033, 0.3983, 0.4544], ["Si", 0.0617, 0.0323, 0.7451], ["O", 0.8299, 0.1572, 0.6565], ["Si", 0.6576, 0.5439, 0.493], ["Al", 0.2431, 0.1197, 0.5577], ["O", 0.2155, 0.7117, 0.6964], ["O", 0.2813, 0.6925, 0.5869], ["Al", 0.748, 0.7169, 0.7498]]}, "definitions": "The barrier for holes is the channel's valence edge less the insulator's, and that for electrons is the insulator's conduction edge less the channel's. By our own rule, the glass's valence edge passes over one filled level for every 20 anions, which in oxides usually puts it 0.2 to 0.7 eV under the highest, and with nitrogen can put it further. Its conduction edge passes over up to as many empty levels that are spread over fewer than ten atoms.", "run_times": ["r²SCAN and HSE06 on the channel's crystal in our DFT code (8 atoms): 279 s on 16 vCPUs (AMD EPYC).", "melt, quench and vibrations of the glass with PET-MAD, 6 runs (121 atoms): 1,973 to 2,787 s each on 4 vCPUs (AMD EPYC).", "r²SCAN relaxation of the glass in our DFT code, 6 runs (121 atoms): 88 to 274 s each on 16 vCPUs (AMD EPYC).", "levels of the glass in our DFT code, once with HSE06 and twice with dielectric-dependent PBE0, 6 runs (121 atoms): 221 to 248 s each on 16 vCPUs (AMD EPYC).", "melt and quench of the insulator on the channel with PET-MAD, 10 runs (265 atoms): 901 to 1,931 s each on 16 vCPUs (AMD EPYC, Intel Xeon).", "r²SCAN relaxation of the stack in our DFT code, 10 runs (265 atoms): 220 to 509 s each on 16 vCPUs (AMD EPYC, Intel Xeon)."]}